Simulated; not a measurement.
{"formula": "BaAl2Sb2O7", "space_group": "R32", "property": "point defect", "of": {"defect": "Al on Sb's site"}, "method": {"name": "DD-RSH-CAM supercell at one k-point, with the atoms held where r²SCAN left them after a search in PBEsol, and corrected for its size", "program": "VASP 6.6.1, with our DFT code for the band gap and the permittivities, and pydefect 0.10.1 for the correction", "known_error": "This sort of defect wasn't checked systematically, but donors' levels deeper than 0.1 eV were 0.4 eV from measured ones on average, and anion vacancies' 0.2 eV."}, "notes": ["Charges from 0 to −2 were calculated, in a supercell of 48 atoms whose images lie 10.2 Å apart. There, at one mean-value k-point, away from Γ, VASP relaxed nine defect structures with PBEsol, and then, with r²SCAN, the best at each charge that the defect held. A relaxation stops, often at its first step in the second functional, once it is predicted to gain under 4 meV more in the first or 8 meV in the second, and that gain is counted. One that runs out of steps may have up to 50 meV left. The size correction (after Kumagai and Oba) uses a static permittivity of 6.3 to 9.1 by axis.", "VASP then ran DD-RSH-CAM on three of the defect's structures and on the perfect cell, with the atoms held. Those are the states that were stable in r²SCAN or might become so, and the hybrid hasn't tested any other charge. The valence-band top is the perfect cell's highest level, moved by r²SCAN's step from its k-point to the true top, and the gap of 5.8 eV is DD-RSH-CAM's by our DFT code. These values leave out spin–orbit coupling, which hardly changes the ground state's gap. DD-RSH-CAM's share of exact exchange falls from 100% at short range to 31% at long range, which is the inverse of the crystal's electronic permittivity, and is half way between at 0.4 Å.", "Only the nearest neighbours are listed, so longer bonds may be left out.", "The remaining notes are on the crystal's structure and ground state.", "The gap in r²SCAN is typically 20 to 30% too narrow, by our tests."], "caution": "Some of these results are doubtful; see the notes after them.", "structure": {"cell": {"a": 5.461, "c": 24.014}, "sites": [["Ba", "3a", 0, 0, 0], ["Al", "6c", 0, 0, 0.4286], ["Sb", "6c", 0, 0, 0.2205], ["O", "3b", 0, 0, 0.5], ["O", "18f", -0.0001, 0.5899, 0.0691]], "relaxed_in": "r²SCAN", "starting_structure": "a calculated one from the Materials Project"}, "values": {"host_band_gap_eV": 5.79, "stable_charges": [0, -2], "further_charges_may_be_stable": true, "transition_levels": [{"charges": "0/-2", "above_valence_band_eV": 5.54, "below_conduction_band_eV": 0.25}]}, "ground_state": {"method": "r²SCAN", "program": "our DFT code", "energy_above_hull_meV_per_atom": 2, "magnetic_order": "none"}, "notes_on_the_results": {"notes": ["As the Fermi level rises through the gap, the defect's charge goes from 0 to −2. (0/−2) lies 5.54 eV above the valence-band top and 0.25 eV below the conduction-band bottom. It takes more than one electron at once, but there the charge −1 lies 0.07 eV higher, so near that a negative U isn't shown. No positive state was found to be stable in the gap.", "Counting from the valence-band top, the study from r²SCAN's energies, in HSE06's gap of 4.4 eV, has (0/−2) at 4.14 eV. That puts (0/−2) 0.30 eV below HSE06's conduction-band bottom.", "At a charge of −2, it has 3 O at 1.69 Å, where Sb had 3 O at 1.96 Å, and lies 1.2 Å off the site. At a charge of 0, it has 3 O at 1.69 Å, where Sb had 3 O at 1.96 Å, and lies 1.1 Å off the site.", "At a charge of 0, DD-RSH-CAM leaves a force of 1.1 eV/Å, net of any in the perfect cell, on an atom, so that state might gain up to some tenths of an eV by relaxing.", "No run was made at a positive charge, since the search stops where PBEsol shows no level of the defect's own for more holes, so such a state isn't ruled out. That near the conduction-band bottom, and at so high a charge, (0/−2) may not lie in the gap at all, given the error of the correction for the cell's size. Not every starting structure settled in the search for a distortion that traps a hole at a charge of −2, so a lower state at a charge of −1 may have been missed.", "In the study in r²SCAN, the last electron at a charge of −2 is bound hardly more deeply, if at all, than one that traps itself in the perfect crystal, which gains 0.35 eV with its self-interaction avoided. So it may belong or pass to the host, and that charge may not be stable. In our tests on nine oxides of Zn, Cd or main-group metals, DD-RSH-CAM's gap was always wider than the measured one, by 0.7 eV on average. So this gap may be too wide, and levels may lie nearer one edge or both than is given."]}, "run_times": {"this_property": ["Our DFT code, r²SCAN DFPT permittivity and Born charges with their ground state (12 atoms, 49 k-points, further k-points of its own for the field's response): 13 s on 16 vCPUs (Intel Xeon).", "Our DFT code, RPA@r²SCAN dielectric matrix at one q-point with its ground state (12 atoms, 4 k-points, 862 empty bands, 150 eV screening cutoff): 15 s on 16 vCPUs (AMD EPYC).", "Our DFT code, DD-RSH-CAM single point (12 atoms, 36 k-points): 39 s on 16 vCPUs (AMD EPYC).", "Our DFT code, DD-RSH-CAM's screened stand-in single point with band energies (12 atoms, 36 k-points, bands at 2 k-points): 55 s on 16 vCPUs (AMD EPYC).", "Our DFT code, r²SCAN single point (12 atoms, 49 k-points): 8 s on 4 vCPUs (AMD EPYC).", "Our DFT code, HSE06 single point with band energies (12 atoms, 36 k-points, bands at 2 k-points): 34 s on 16 vCPUs (AMD EPYC).", "Our DFT code, r²SCAN single point with band energies (12 atoms, 108 k-points, bands at 4 k-points): 12 s on 4 vCPUs (AMD EPYC).", "Our DFT code, r²SCAN DFPT Γ-point phonons, permittivity and Born charges with their ground state (12 atoms, 49 k-points, further k-points of its own for the field's response): 14 s on 16 vCPUs (AMD EPYC).", "pydefect, finite-size charge corrections, 10 runs: 2 to 3 s each on 4 vCPUs, summing to 27 s.", "Its runs, timed or not, include those on the perfect crystal, and the semilocal search for the defect's structures."]}}